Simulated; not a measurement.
{"formula": "TaRuPt2", "space_group": "P4/mmm", "property": "optical response and colour of a metal", "method": {"name": "r²SCAN", "program": "dft", "known_error": "In our tests on 21 metals, its reflectance near 633 nm missed the measured one by 4 percentage points in the median, but by 19 to 28 in copper, TiN and AuAl₂, and in an earlier test by 38 in VN."}, "notes": ["The spectrum is that of independent particles, without local fields or spin–orbit coupling. The free electrons' damping isn't calculated, but taken as 0.1 eV. The transitions between bands are smeared by 0.1 eV, and their lifetimes, which would smooth peaks and dips, are left out.", "A reflectance is a flat surface's at normal incidence, and the colour is that of its mirror reflection in daylight. They and ε are means over polarisations. The film is free-standing and has that mean ε, and the sunlight is AM1.5G. The sphere is far smaller than the wavelength, and a value for a range is a mean over photon energy.", "The lowest plasmon is taken as the first energy at which ε₁ rises through zero with an ε₂ under 2, or under 5 if that zero is sharp. The strongest peak of energy loss can lie far higher. Over 8 eV ε₁ often grazes zero, so the plasmon can be many eV wide, and another zero could have counted. Its energy hasn't been tested against measurement."], "structure": {"cell": {"a": 3.863, "c": 4.049}, "sites": [["Ta", "1a", 0, 0, 0], ["Ru", "1c", 0.5, 0.5, 0], ["Pt", "2e", 0, 0.5, 0.5]], "relaxed_in": "r²SCAN", "starting_structure": "a calculated one from the Alexandria database"}, "values": {"unscreened_plasma_energy_of_free_electrons_eV": 4.6, "least_unscreened_plasma_energy_over_polarisations_eV": 4.07, "polarisation_of_plasmon_and_onset": "along c", "lowest_plasmon_eV": 14.19, "interband_onset_eV": null, "reflectance_percent": {"450 nm": 60, "550 nm": 61, "633 nm": 62, "650 nm": 61}, "permittivity_at_633_nm": {"ε1": 18, "ε2": 44}, "interband_ε2": {"0.5 eV": 16, "0.75 eV": 31, "1 eV": 38, "1.25 eV": 35, "1.5 eV": 27, "2 eV": 43, "3 eV": 28, "5 eV": 12}, "colour_CIELAB": {"L*": 82, "a*": -1, "b*": 1, "C*": 1}, "sunlight_absorbed_by_an_opaque_piece_percent": 40, "daylight_through_a_10_nm_film_percent": 9, "width_of_hyperbolic_range_eV": 0.0, "absorption_of_a_small_sphere_in_water_um2_per_um3": {"400 to 700 nm": 7.4, "700 to 1350 nm": 3.1}, "mean_interband_ε2_from_800_to_2500_nm": 32}, "ground_state": {"method": "r²SCAN", "program": "dft", "energy_above_hull_meV_per_atom": 14, "magnetic_order": "none"}, "notes_on_the_results": {"notes": ["The free electrons' plasma energy is 4.60 eV (4.1 across c and 5.5 along c). The plasmon is given for light polarised along c, where the crystal conducts best. That polarisation's ε₁ first rises through zero at 1.41 eV, but with an ε₂ of 23 that is too damped to count as a plasmon. The lowest zero that is sharp, or has little loss, is the plasmon at 14.19 eV.", "Up to 8 eV, the mean ε₂ of the transitions between bands has local peaks of 38 at 1.0 eV and 43 at 2.0 eV. For light polarised along c, the ε₂ of the transitions between bands is already over 1 at 0.3 eV, the lowest energy that is looked at, so no onset is given. A clear window, in which it stays under 1 just above the plasmon, is looked for only where the plasmon lies under 5 eV.", "At 633 nm, depending on the polarisation, it reflects 64% across c and 56% along c, a contrast of 8 points.", "Between 0.5 and 5 eV, a small sphere of it in water absorbs with its most prominent peak at 1.48 eV, where its cross-section for each volume is 4.2 μm² per μm³ and ε is 3.6 + 21i for the polarisation that absorbs most. By 5 eV that cross-section has risen further, to 40. The sphere's plasmon needs ε₁ near −3.5 and a small ε₂.", "From 2.53 eV to 3.58 eV, ε₁ is negative for one polarisation and positive for another, and that is the widest of several such stretches. But to count as hyperbolic it has to be larger in size than ε₂ in both, and no such range is 0.05 eV wide. Within that stretch it comes nearest at 3.22 eV, where ε is −6.6 + 31i across c and 5.6 + 25i along c."]}, "run_times": {"this_property": ["r²SCAN single point with independent-particle optics (4 atoms, 972 k-points, 486-point k-mesh for the optics, 73 bands, k·p interpolation between the k-points): 42 s on 4 vCPUs (AMD EPYC)."]}}